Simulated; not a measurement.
{"film": "amorphous In–Ga–Zn oxide (In:Ga:Zn = 10:1:1)", "defect": "one added H", "method": "Plane-wave PAW DFT in VASP 6.6.1, with the potentials In_d, Ga_d_GW, Zn, O and H, at 450 eV, in a periodic amorphous cell of about 72 metal atoms, made self-consistent at the one k-point (¼, ¼, ¼). Each run begins with a rough one in PBEsol, which in a charged cell gives a BRMIX warning, as it starts from neutral atoms. Every run is a single point at a structure that r²SCAN relaxed in our DFT code, in a cell that a learned potential had quenched. A defect's structure is a minimum from a search about one site. It needn't be the lowest there, nor its charge the stable one. The cell has one defect for about 100 O, and a uniform background cancels any charge. Its O are matched to the perfect film's by the least movement, which also names any vacant site, and a distance from the defect is from the nearest of that site and its H. r²SCAN and LAK are meta-GGAs, and HSE06 is a screened hybrid. A shift is a core electron's binding energy, as XPS sees it, less its element's mean in the perfect cell. An initial-state shift has no hole, and is that of the depth of r²SCAN's 1s level, for the metals too. A shift with the hole comes from the cost in total energy of taking an electron from one atom's O 1s, In 3d, Ga 2p or Zn 2p shell and out of the cell, while the valence electrons relax, without spin, and the atoms and the other core electrons are held. That cost less the 1s level's depth is set against its mean over eight O, or two atoms of that metal, drawn at random from the perfect cell, and the difference is added to the initial-state shift. A defect's cell is aligned with the perfect one on the levels of the half of the atoms that lie furthest from the defect. The atoms described are any hydroxyl's O, the nearest metal to any H on metal and, where electrons are trapped, the nearby metal or pair of metals whose spheres gain most s electrons in r²SCAN. Beside an H, those must also match the metals that hold the electrons in our DFT code. If that leaves no O or no metal, the most changed one is added, which is that within 4 Å whose 1s level the defect moves most, up or down. In, Ga and Zn count as bonded to O within 2.65, 2.35 and 2.5 Å, and to H within 2.45, 2.2 and 2.25, and H to O within 1.3.", "film's_making": "The film is modelled by 7 cubic, periodic and stoichiometric cells of 177 atoms, with no surface and no hydrogen of their own. A learned potential cooled each from a melt, at 30 K/ps from 1,900 to 700 K, at no pressure. Most compositions were cooled more slowly, but those like this one then tend to crystallise. 1 more of this film's cells was dropped for beginning to crystallise. r²SCAN relaxed the cells to zero pressure, though a cube keeps a shear stress of about 1 GPa, and aged them: it put a vacancy (neutral, and +2) or a proton at each O, or a hydride beside each metal atom, relaxed, undid that and relaxed again, and kept any form that was over 0.04 eV lower with no O–O or metal–metal bond. A wider search can still find lower ones. A sputtered or ALD film isn't made so, and its structure may differ.", "known_errors": "An initial-state shift can have the wrong sign beside a defect: in our first 450 or so defects, r²SCAN's hole added 0.4 to 1.0 eV at a hydroxyl, and took 0.3 to 1.0 eV from a metal with trapped electrons, 0.2 ± 0.1 from a hydride's metal and 0.1 ± 0.2 from an O beside a vacancy. Beside a charged defect that was alone, with no free carriers, the shifts would be roughly 0.2 eV higher for each positive charge and lower for each negative one, which can be 100% of them, and that isn't added. The few drawn atoms leave the zero of the shifts with a hole unsure by about 0.04 eV, or 8% of a shift of 0.5 eV. In five defects' cells, a cutoff of 600 eV or four k-points moved r²SCAN's shifts by at most 0.01 eV, or 2% of their mean size. Between gases, such shifts were within about 5% of those of PySCF with all electrons, though each metal had only two or three gases. No larger cell was tried, and no second code has repeated a film.", "lab_check": "Against hydroxyls' measured O 1s shifts in eight crystalline hydroxides and oxyhydroxides, r²SCAN's were 14% (0.16 eV) off on average, mostly too small, which passes our bar of 25%. LAK's and HSE06's were 12% off. In amorphous InGaZnO₄, ZnGa₂O₄ and ZnAl₂O₄, seven separations of O 1s from a metal's line, less the same in that metal's own oxide, were 92% (0.23 eV) off in r²SCAN, which misses that bar, though the sources themselves scatter by 0.1 to 0.3 eV. The shifts of metal–metal bonds in GaSe and InSe had the right sign and were 33% too small, but are too few for a test. No shift at a vacancy or a hydride was checked.", "series": "XPS shifts: added H atoms in amorphous In–Ga–Zn oxide (In:Ga:Zn = 10:1:1)", "cell": {"name": "cell 4, site 117", "atoms_with_no_defect": "In60 Ga6 Zn6 O105", "side_Å": 13.36, "film's_density_g/cm³": 6.57}, "charge": "−1", "hydrogen_is": "a hydroxyl", "atoms_within_4_Å_of_the_defect_or_described_below,_by_their_numbers_in_this_cell,_xyz_in_Å": "H 177: 0.00 0.00 0.00; O 151: -0.61 -0.26 -0.72; O 117: 1.49 1.14 0.92; Zn 69: -2.40 -0.66 0.42; In 44: -0.44 1.79 -1.78; O 93: 1.75 -1.86 0.33; In 35: -0.10 -2.54 -0.57; O 108: -2.12 0.96 1.34; In 59: 0.12 2.50 1.60; O 109: -1.80 -2.45 0.62; O 174: -0.73 3.05 -0.15; O 79: 1.58 1.77 -2.12; In 51: 2.67 -0.27 1.96; O 72: 1.08 -2.13 -2.44; In 10: 2.83 -1.44 -1.41; In 33: 2.89 1.84 -0.57; O 98: 1.04 -0.75 3.29; O 89: 3.73 -0.03 0.03; O 102: -0.70 0.75 -3.60; In 54: -2.82 2.73 0.07; In 2: -5.11 1.23 -0.29", "about_this_form": ["In r²SCAN this form's highest filled level lies over the conduction edge or within 0.3 eV of it, so in a larger cell the band may take its electrons.", "Its H is bonded as at charge +1, and metals nearby trap the two further electrons. Except in Ga-rich films with no In, such forms nearly always lie over their site's form at +1 in HSE06, even with the Fermi level at the conduction edge."], "atoms": [{"line": "O 1s of atom 151", "is": "a hydroxyl's O", "neighbours_(and_how_many_O_each_metal_has)": "Zn at 2.16 Å (4 O), In at 2.31 Å (6 O), In at 2.34 Å (6 O); H at 0.980 Å", "from_the_defect_Å": 0.98, "in_the_perfect_film": "Zn at 1.93 Å (4 O), In at 2.01 Å (4 O), In at 2.08 Å (6 O)", "moved_from_there_Å": 0.45, "initial-state_shift_in_r²SCAN_eV": 0.59, "of_which_the_change_from_the_perfect_film_eV": 1.09, "shift_with_the_hole_eV": {"r²SCAN": 1.36, "LAK": 1.48, "HSE06": 1.35}}, {"line": "In 3d of atom 2", "is": "a metal with a share of the trapped electrons", "neighbours": "O at 2.16, 2.24, 2.26 and 2.28 Å; nearest metal In at 2.76 Å", "from_the_defect_Å": 5.26, "in_the_perfect_film": "O at 2.14, 2.20, 2.20, 2.21, 2.23 and 2.27 Å; nearest metal In at 3.00 Å", "moved_from_there_Å": 0.34, "s_electrons_gained_in_r²SCAN": 0.21, "initial-state_shift_in_r²SCAN_eV": 0.38, "of_which_the_change_from_the_perfect_film_eV": 0.0, "shift_with_the_hole_eV": {"r²SCAN": -0.32, "LAK": -0.33, "HSE06": -0.41}}], "other_atoms_within_4_Å": {"columns": "the atom (and its neighbours), its distance from the defect in Å, its initial-state shift in r²SCAN, and the change in that from the perfect film, in eV", "rows": ["O 117 (In3) 2.09 -0.19 0.01", "Zn 69 (4 O) 2.52 -0.01 0.27", "In 44 (6 O, was 4 O) 2.56 -0.26 -0.17", "O 93 (In4) 2.58 0.16 0.10", "In 35 (6 O) 2.61 0.08 0.39", "O 108 (In2Zn, was In3Zn) 2.68 -0.45 -0.59", "In 59 (4 O) 2.97 -0.07 -0.17", "O 109 (In2Zn) 3.10 -0.05 0.42", "O 174 (In3) 3.14 -0.19 -0.44", "O 79 (In3) 3.18 -0.09 -0.10", "In 51 (6 O) 3.32 0.03 0.09", "O 72 (In4) 3.41 0.43 0.18", "In 10 (5 O) 3.47 0.22 0.14", "In 33 (5 O) 3.47 -0.17 0.00", "O 98 (In2Ga) 3.53 0.01 0.11", "O 89 (In3Zn) 3.73 0.17 0.11", "O 102 (In3Zn) 3.74 -0.08 -0.45", "In 54 (5 O) 3.93 -0.35 -0.13"]}, "initial-state_shifts_in_r²SCAN_of_the_cell's_104_O_other_than_a_hydroxyl's": {"mean_change_from_the_perfect_film_of_the_10_within_4_Å_eV": -0.06, "greatest_eV": {"here": 0.7, "at_the_same_sites_in_the_perfect_film": 0.85}, "number_over_+0.8_eV": {"here": 0, "at_the_same_sites_in_the_perfect_film": 1}}, "rough_addition_to_the_shifts_beside_the_defect_if_it_were_alone,_with_no_background_or_free_carriers,_as_a_point_charge_in_the_film's_calculated_static_permittivity_eV": -0.18, "mean_seconds_for_one_hole_on_16_vCPUs,_with_the_last_two_starting_from_r²SCAN's_orbitals": {"the start in PBEsol": 321, "r²SCAN": 504, "LAK": 621, "HSE06": 2902}, "run_times": ["r²SCAN ground state, with core levels and field gradients, in VASP, 2 runs (177 to 178 atoms): 584 to 661 s each on 16 vCPUs (Intel Xeon).", "single points with a core hole in r²SCAN, then LAK, then HSE06, in VASP, 2 runs (178 atoms): 4,064 to 4,636 s each on 16 vCPUs (AMD EPYC).", "LAK ground state, with core levels and field gradients, in VASP (178 atoms): 918 s on 16 vCPUs (AMD EPYC).", "HSE06 ground state, with core levels and field gradients, in VASP (178 atoms): 2,770 s on 16 vCPUs (Intel Xeon)."]}